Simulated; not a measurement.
{"formula": "Cu18Ga", "space_group": "R-3", "property": "optical response and colour of a metal", "method": {"name": "r²SCAN", "program": "dft", "known_error": "In our tests on 21 metals, its reflectance near 633 nm missed the measured one by 4 percentage points in the median, but by 19 to 28 in copper, TiN and AuAl₂, and in an earlier test by 38 in VN."}, "notes": ["The spectrum is that of independent particles, without local fields or spin–orbit coupling. The free electrons' damping isn't calculated, but taken as 0.1 eV. The transitions between bands are smeared by 0.1 eV, and their lifetimes, which would smooth peaks and dips, are left out.", "A reflectance is a flat surface's at normal incidence, and the colour is that of its mirror reflection in daylight. They and ε are means over polarisations. The film is free-standing and has that mean ε, and the sunlight is AM1.5G. The sphere is far smaller than the wavelength, and a value for a range is a mean over photon energy.", "r²SCAN puts the filled d bands of Cu too high, so any transitions from them begin too low, in a true metal by some tenths of an eV.", "The lowest plasmon is taken as the first energy at which ε₁ rises through zero with an ε₂ under 2, or under 5 if that zero is sharp. The strongest peak of energy loss can lie far higher. Over 8 eV ε₁ often grazes zero, so the plasmon can be many eV wide, and another zero could have counted. Its energy hasn't been tested against measurement."], "values": {"unscreened_plasma_energy_of_free_electrons_eV": 7.64, "least_unscreened_plasma_energy_over_polarisations_eV": 7.36, "polarisation_of_plasmon_and_onset": "none, as they are those of the mean ε", "lowest_plasmon_eV": 10.49, "interband_onset_eV": null, "reflectance_percent": {"450 nm": 57, "550 nm": 67, "633 nm": 74, "650 nm": 77}, "permittivity_at_633_nm": {"ε1": -11, "ε2": 7.2}, "interband_ε2": {"0.5 eV": 52, "0.75 eV": 14, "1 eV": 5.8, "1.25 eV": 3.0, "1.5 eV": 1.9, "2 eV": 6.9, "3 eV": 6.7, "5 eV": 6.5}, "plasmonic_quality_−ε1/ε2_at_633_nm": 1.5, "colour_CIELAB": {"L*": 86, "a*": 2, "b*": 9, "C*": 9}, "sunlight_absorbed_by_an_opaque_piece_percent": 19, "daylight_through_a_10_nm_film_percent": 41, "width_of_hyperbolic_range_eV": 0.0, "absorption_of_a_small_sphere_in_water_um2_per_um3": {"400 to 700 nm": 28, "700 to 1350 nm": 0.91}, "mean_interband_ε2_from_800_to_2500_nm": 11}, "structure": {"cell": {"a": 11.072, "c": 6.222}, "sites": [["Cu", "18f", 0.0175, 0.1411, 0.6645], ["Cu", "18f", 0.0354, 0.2814, 0.3331], ["Cu", "18f", 0.0687, 0.561, 0.6664], ["Ga", "3a", 0, 0, 0]], "relaxed_in": "r²SCAN", "starting_structure": "a guess, made by putting other elements into another crystal's structure, and relaxing or resizing it with learned potentials"}, "ground_state": {"method": "r²SCAN", "program": "dft", "energy_above_hull_meV_per_atom": 2, "magnetic_order": "none"}, "notes_on_the_results": {"notes": ["The free electrons' plasma energy is 7.64 eV (7.8 across c and 7.4 along c). With the transitions between bands, the lowest plasmon lies at 10.49 eV, where the mean ε₁ rises through zero and ε₂, with the free electrons' part, is 1.8.", "Up to 8 eV, the mean ε₂ of the transitions between bands has local peaks of 7.6 at 2.3 eV and 6.9 at 5.2 eV. It is already over 1 at 0.3 eV, the lowest energy that is looked at, so no onset is given. A clear window, in which it stays under 1 just above the plasmon, is looked for only where the plasmon lies under 5 eV.", "The absorption of a small sphere of it in water has no strong, clear peak between 0.5 and 5 eV, but rises to 66 μm² per μm³ by 5 eV. The sphere's plasmon needs ε₁ near −3.5 and a small ε₂."]}, "run_times": {"this_property": ["r²SCAN single point with independent-particle optics (19 atoms, 7×7×7 k-mesh, 252 bands, k·p interpolation between the k-points): 3.2 min on 16 vCPUs (Intel Xeon)."]}}